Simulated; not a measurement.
{"formula": "NiF3", "space_group": "R-3", "property": "surface energy and band edges", "of": {"face": "(1 0 -1 1)", "terminations": ["F, with Ni at 0.37 Å beneath it as cut", "F, with F at 0.57 Å and Ni at 1.05 Å beneath it as cut"]}, "method": {"name": "r²SCAN+U (U = 2.4 eV on Ni) on a slab, with HSE06 for the band edges that are marked so", "program": "dft", "known_error": "Magnets with a gap are untested, and on ten faces of other crystals ionisation energies were on average 0.8 eV too low in r²SCAN and 0.4 eV off in HSE06, and up to 1.7 and 1.1 too low. No slab in those tests had a U."}, "notes": ["The slab was started in the crystal's magnetic order, and no other was tried at the face.", "The band edges are the crystal's own, and leave out the face's states in the gap, which either side may hold.", "The moments are sizes, for each element's outermost atoms, however deep those lie. Each is within a sphere whose radius is about 0.4 of its atom's shortest bond, so a change in that bond at the face changes the value by that alone.", "The cut breaks 13.8 Ni–F (1.79 to 1.97 Å) bonds per nm², for the two new faces together.", "The slab's two sides differ, so its energy and stress are their means, and any pair of numbers is in the order of the terminations.", "With a U, the d or f electrons at a face may have several states, and no other was sought.", "The slab is bare and stoichiometric. A learned potential (PET-OMat) chose its cut and starting positions, from which r²SCAN+U relaxed it, with its middle held. A reconstruction may have been missed.", "The remaining notes are on the crystal's structure and ground state.", "In our tests on five chlorides and bromides, the gap in r²SCAN with a U was up to 1.5 eV too narrow. We have tested no fluoride, whose gap may be several eV too narrow.", "r²SCAN+U can choose the wrong magnetic order, or give one to a crystal that really has none."], "caution": "Some of these results are doubtful; see the notes after them.", "values": {"mean_surface_energy_J_per_m2": 0.9, "ionisation_energy_eV": [9.81, 10.85], "electron_affinity_eV": [8.41, 9.45], "ionisation_energy_hse06_eV": [10.63, 11.94], "electron_affinity_hse06_eV": [8.18, 9.49], "filled_surface_states_above_valence_top_eV": 0.65, "mean_tensile_surface_stress_averaged_over_directions_N_per_m": -0.1, "outer_atoms_move_out_from_slab_middle_A": [{"F": 1.0}, {"F": -0.06}], "moment_within_spheres_of_topmost_atoms_μB": [{"Ni": 2.05}, {"Ni": 1.0}], "their_moment_within_spheres_in_the_crystal_μB": [{"Ni": 0.19}, {"Ni": 1.68}]}, "structure": {"cell": {"a": 4.781, "c": 12.999}, "sites": [["Ni", "3a", 0, 0, 0], ["Ni", "3b", 0, 0, 0.5], ["F", "18f", 0.0211, 0.3692, 0.2462]], "relaxed_in": "r²SCAN+U (U = 2.4 eV on Ni)", "starting_structure": "a calculated one from the Materials Project", "slab": {"atoms": 40, "thickness_A": 19.7, "surface_cell": {"a": 4.78, "b": 5.14, "gamma": 117.7}}}, "ground_state": {"method": "r²SCAN+U", "program": "dft", "energy_above_hull_meV_per_atom": 0, "magnetic_order": "ferromagnetic"}, "notes_on_the_results": {"notes": ["The electron affinity lies outside the usual range, so it may be wrong.", "Relaxing moves F atoms by up to 1.5 Å, so the values are of a face that has rearranged, and may no longer end as it was cut.", "HSE06 changes the step in potential across the face by 0.5 eV, far more than usual, so its band edges are less sure.", "Another cut of this face gives 0.85 J/m².", "Another cut of this face, which the learned potential puts about as low or lower, wasn't calculated to the end or failed a check."]}, "run_times": {"this_property": ["The learned potential PET-OMat, first guess at the structure, which DFT may not use (8 atoms): 10 s on 4 vCPUs (AMD EPYC).", "The learned potential PET-OMat, screening and relaxations of candidate slabs, 3 runs (at most 96 atoms): from 87 s (1 face) to 6.8 min (14 faces) on 16 vCPUs (AMD EPYC), summing to 10 min.", "r²SCAN+U relaxation in a fixed cell, 11 runs (spin-polarised, cell with vacuum): from 22 s (24 atoms, 16 k-points, 7 steps) to 6.3 min (80 atoms, 40 k-points, 6 steps) on 16 vCPUs, summing to 28 min.", "r²SCAN+U single point, 24 runs (spin-polarised): from 15 s (24 atoms, 20 k-points, cell with vacuum) to 19 min (40 atoms, 132 k-points, cell with vacuum) on 16 vCPUs (AMD EPYC), summing to 52 min.", "r²SCAN+U single point, 5 runs (spin-polarised): from 17 s (8 atoms, 140 k-points) to 36 s (8 atoms, 324 k-points) on 4 vCPUs (AMD EPYC), summing to 2.1 min.", "r²SCAN+U single point with band energies, 4 runs (spin-polarised, cell with vacuum): from 71 s (40 atoms, 20 k-points, bands at 38 k-points) to 4.2 min (80 atoms, 24 k-points, bands at 29 k-points) on 16 vCPUs (AMD EPYC), summing to 12 min.", "r²SCAN+U single point with band energies (8 atoms, 98 k-points, bands at 1 k-point, spin-polarised): 9 s on 4 vCPUs (AMD EPYC).", "HSE06 single point with band energies (8 atoms, 98 k-points, bands at 4 k-points, spin-polarised): 23 s on 16 vCPUs (AMD EPYC).", "HSE06 single point, 5 runs (spin-polarised, cell with vacuum): from 9.1 min (24 atoms, 9 k-points) to 4.2 h (48 atoms, 15 k-points) on 16 vCPUs (AMD EPYC), summing to 6.9 h.", "Together these used 138 vCPU-hours.", "These runs were for 7 cuts of its faces together."]}}